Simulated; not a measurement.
{"formula": "FeTi3S6", "space_group": "R-3", "property": "band gap", "method": {"name": "HSE06, without phonons or spin–orbit coupling", "program": "dft", "known_error": "In our tests on 44 magnetic insulators of 3d metals, HSE06 missed the measured gap, mostly an edge of absorption, by 0.7 eV on average, and was usually too wide."}, "notes": ["The least direct gap is taken within one spin.", "HSE06's band edges were sought on its k-mesh, at points where the ground state's bands lie at or near their edges, and where its own levels pointed to a narrower gap. So a place that symmetry doesn't fix is usually taken from those bands, and is only rough.", "HSE06 can open a false gap in a magnetic chalcogenide, pnictide or intermetallic compound of V, Cr, Fe, Co or Ni that is really a metal, or make a real gap far too wide: in one of our tests three times the measured one.", "Coordinates of k are in the reciprocal axes of the conventional cell.", "The remaining notes are on the crystal's structure and ground state.", "Without a U, r²SCAN can turn an insulating sulfide or selenide with moments into a metal, as r²SCAN did GaV₄S₈ in our tests, though most such metals had no gap in HSE06 either.", "r²SCAN can give a metal moments that are too large, or that the real one lacks, and can choose the wrong order."], "caution": "Some of these results are doubtful; see the notes after them.", "structure": {"cell": {"a": 5.967, "c": 17.126}, "sites": [["Fe", "3a", 0, 0, 0], ["Ti", "3b", 0, 0, 0.5], ["Ti", "6c", 0, 0, 0.1671], ["S", "18f", 0.0018, 0.3342, 0.0834]], "relaxed_in": "r²SCAN", "starting_structure": "a calculated one from the Alexandria database"}, "values": {"band_gap_eV": 0.1, "gap_type": "indirect", "valence_top_at": "zone-boundary point k = (0.5, 0, 0.5)", "conduction_bottom_at": "near k = (0.29, 0.29, 0)", "least_direct_gap_eV": 0.35, "least_direct_gap_at": "near k = (0.35, 0.13, 0.97)"}, "ground_state": {"method": "r²SCAN", "program": "dft", "energy_above_hull_meV_per_atom": 0, "band_gap_eV": 0.0, "magnetic_order": "ferrimagnetic"}, "notes_on_the_results": {"notes": ["Both edges belong to the minority spin.", "HSE06's state is the lower of two that were found with the d or f orbitals filled differently, by 9 meV per atom.", "Its orbitals have less symmetry than the structure, which wasn't relaxed in that state. A distortion would probably widen the gap, and an edge may lie at only some of the k-points that the structure makes equivalent.", "The remaining notes are on the crystal's structure and ground state.", "Learned potentials relaxed some other structures of this formula and put them higher, and DFT didn't calculate them, so one may still be lower."]}, "run_times": {"this_property": ["HSE06 single point with band energies, 4 runs (10 atoms, 98 k-points, spin-polarised): from 65 s to 3.1 min (both of those: bands at 11 k-points) on 16 vCPUs (AMD EPYC), summing to 9.5 min.", "PBEsol+U single point, 5 runs (10 atoms, 16 k-points, spin-polarised): 5 to 30 s each on 4 vCPUs (AMD EPYC), summing to 85 s.", "PBEsol+U search for the lowest filling of the orbitals (10 atoms, 16 k-points, spin-polarised, light settings): 2.3 min on 4 vCPUs (AMD EPYC).", "PBEsol+U single point (10 atoms, 16 k-points, spin-polarised): 1.8 min on 4 vCPUs (AMD EPYC).", "HSE06 single point with band energies (10 atoms, 98 k-points, bands at 23 k-points, spin-polarised): 24 min on 16 vCPUs (Intel Xeon).", "Together these used 9.4 vCPU-hours."]}}